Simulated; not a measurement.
{"formula": "CeNpS3", "space_group": "Pnma", "property": "electric field gradients and quadrupole couplings", "method": {"name": "r²SCAN", "program": "dft", "known_error": "In our tests on 74 crystals, none a known magnet or with a U, 83 quadrupole couplings lay typically 10% from the measured ones, but small ones can be far off, and in four salts with nearly degenerate d orbitals Fe's Mössbauer splittings were mostly 1.6 to 3 times too large."}, "notes": ["The gradients are for atoms at rest. Vzz is the tensor's principal value of largest size. A coupling is the size of eQVzz/h, for the isotope's tabulated quadrupole moment Q (Stone, IAEA, INDC(NDS)-0833, 2021). A site's number counts its element's sites in the structure's order.", "Spin–orbit coupling is left out, which can move the gradients at and beside Ce and Np. In our tests it moved some heavy elements' by next to nothing, and Bi's in Bi₂Se₃ by over half.", "The gradients are those of the magnetic state, whose order, uneven filling of the orbitals or slight distortion can give a site a gradient or an asymmetry that the structure's symmetry forbids. Where it makes a site's atoms differ, the largest is given. An NQR line leaves out the hyperfine field of that order, which would split it.", "The remaining notes are on the crystal's structure and ground state.", "r²SCAN leaves the 4f electron of trivalent Ce at the Fermi level, which can make an insulator a metal. A partly filled 4f shell has several states in r²SCAN, and a calculation can end in one that is up to 0.1 eV per atom above the lowest.", "A partly filled 5f shell has several states in r²SCAN, and a calculation can end in one that is up to 0.1 eV per atom above the lowest, with another gap and another ranking of the magnetic orders.", "The ground state's moments on neptunium are the spins alone, without the orbital moments that spin–orbit coupling brings. The real moments on neptunium, and their order, may be quite different, or they may vanish.", "r²SCAN puts the filled 5f levels of neptunium too high and the empty ones too low, so the real gap may be much wider than r²SCAN's.", "r²SCAN can choose the wrong magnetic order, or give one to a crystal that really has none."], "caution": "The crystal's structure or ground state is in some doubt; see the notes after the results.", "values": {"sites": {"Ce": {"Vzz_1e21_V_per_m2": null}, "Np": {"Vzz_1e21_V_per_m2": null}, "S1": {"Vzz_1e21_V_per_m2": -3.37, "asymmetry": 0.28, "Vzz_axis": "along b", "isotope": "33S", "quadrupole_coupling_size_MHz": 5.66, "highest_NQR_line_MHz": 2.87}, "S2": {"Vzz_1e21_V_per_m2": 2.84, "asymmetry": 0.74, "Vzz_axis": "along b", "isotope": "33S", "quadrupole_coupling_size_MHz": 4.77, "highest_NQR_line_MHz": 2.6}, "S3": {"Vzz_1e21_V_per_m2": -2.29, "asymmetry": 0.54, "Vzz_axis": "towards a neighbouring Np", "isotope": "33S", "quadrupole_coupling_size_MHz": 3.84, "highest_NQR_line_MHz": 2.01}}}, "structure": {"cell": {"a": 7.534, "b": 4.078, "c": 15.5}, "sites": [["Ce", "4c", 0.1388, 0.25, 0.2051], ["Np", "4c", 0.2644, 0.25, 0.9569], ["S", "4c", 0.0111, 0.25, 0.3932], ["S", "4c", 0.1499, 0.25, 0.7815], ["S", "4c", 0.3743, 0.25, 0.5651]], "relaxed_in": "r²SCAN", "starting_structure": "a calculated one from the Alexandria database"}, "ground_state": {"method": "r²SCAN", "program": "dft", "energy_above_hull_meV_per_atom": 5, "magnetic_order": "antiferromagnetic", "kind_of_order_is_decided_in_this_method": false}, "notes_on_the_results": {"notes": ["In 10²¹ V/m², Vzz comes out as −6.7 (asymmetry 0.18) at Ce and −9.31 (asymmetry 0.71) at Np. That isn't given as a value, since the f shell may be partly filled, and this calculation can't be relied on for which of its orbitals are filled.", "By Löwdin's projections, S1's p orbital along the axis of Vzz holds 1.60 electrons, and the two across it 1.54 each on average; S2's p orbital along the axis of Vzz holds 1.53 electrons, and the two across it 1.57 each on average; S3's p orbital along the axis of Vzz holds 1.59 electrons, and the two across it 1.53 each on average. These counts move charge from anions to cations, so they compare only between sites with like neighbours, and to about 0.03 electron. In our tests an imbalance of under 0.2 electron followed the gradient poorly.", "The remaining notes are on the crystal's structure and ground state.", "The magnetic order is undecided, since the lowest states are too close to rank with confidence.", "In its magnetic order, a distortion shifts atoms by up to 0.01 Å, which is averaged out in the structure that is given."]}, "run_times": {"this_property": ["r²SCAN single point with electric field gradients (40 atoms, 48 k-points, spin-polarised): 90 min on 16 vCPUs (Intel Xeon).", "r²SCAN single point (40 atoms, 48 k-points, spin-polarised): 72 min on 16 vCPUs (Intel Xeon).", "Together these used 43 vCPU-hours."]}}